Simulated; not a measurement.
{"formula": "Ba2BeN2", "space_group": "I4/mmm", "property": "electric field gradients and quadrupole couplings", "method": {"name": "r²SCAN", "program": "dft", "known_error": "In our tests on 74 crystals, 83 quadrupole couplings of various elements lay typically 10% from the measured ones, and within 25% four times in five, though small ones can be far off."}, "notes": ["The gradients are for atoms at rest. Vzz is the tensor's principal value of largest size. A coupling is the size of eQVzz/h, for the isotope's tabulated quadrupole moment Q (Stone, IAEA, INDC(NDS)-0833, 2021).", "The remaining notes are on the crystal's structure and ground state.", "The gap in r²SCAN is typically 20 to 30% too narrow, by our tests."], "values": {"sites": {"Ba": {"Vzz_1e21_V_per_m2": 17.2, "asymmetry": 0.0, "isotope": "137Ba", "quadrupole_coupling_size_MHz": 98.2, "highest_NQR_line_MHz": 49.1}, "Be": {"Vzz_1e21_V_per_m2": -1.64, "asymmetry": 0.0, "isotope": "9Be", "quadrupole_coupling_size_MHz": 2.09, "highest_NQR_line_MHz": 1.05}, "N": {"Vzz_1e21_V_per_m2": -1.17, "asymmetry": 0.0, "Vzz_axis": "along c (towards a neighbouring Be)", "isotope": "14N", "quadrupole_coupling_size_MHz": 0.581, "highest_NQR_line_MHz": 0.435}}}, "structure": {"cell": {"a": 4.104, "c": 12.141}, "sites": [["Ba", "4e", 0, 0, 0.3495], ["Be", "2a", 0, 0, 0], ["N", "4e", 0, 0, 0.1271]], "relaxed_in": "r²SCAN", "starting_structure": "a calculated one, made by putting other elements into a structure from the Materials Project or the Crystallography Open Database and relaxing it with the learned potential PET-OMat"}, "ground_state": {"method": "r²SCAN", "program": "dft", "energy_above_hull_meV_per_atom": 30, "magnetic_order": "none"}, "notes_on_the_results": {"notes": ["By Löwdin's projections, N's p orbital along the axis of Vzz holds 1.44 electrons, and the two across it 1.40 each on average. These counts move charge from anions to cations, so they compare only between sites with like neighbours, and to about 0.03 electron. In our tests an imbalance of under 0.2 electron followed the gradient poorly."]}, "run_times": {"this_property": ["r²SCAN single point with electric field gradients (5 atoms, 400 k-points): 7 s on 4 vCPUs (Intel Xeon).", "r²SCAN single point (5 atoms, 400 k-points): 8 s on 4 vCPUs (Intel Xeon).", "Together these used 60 vCPU-seconds."]}}